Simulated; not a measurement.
{"formula": "OsTe2", "space_group": "Pa-3", "property": "relaxed structure and ground state", "method": {"name": "revPBE", "program": "dft", "in_general": "The crystal is relaxed with density functional theory in a plane-wave PAW code, using revPBE, a GGA functional, with spin. DFT starts from a learned potential's guess (PET-MAD or PET-OMat) where that lies near the starting structure, and from the starting structure too where the guess goes far. A few collinear magnetic orders are tried wherever a moment survives, and the relaxation keeps the starting symmetry unless such an order lowers it. All this is at 0 K, for perfectly ordered crystals, without zero-point energy, spin–orbit coupling, a Hubbard U or long-range dispersion forces."}, "values": {"volume_Å3_per_atom": 22.85, "density_g_per_cm3": 10.79, "formation_energy_eV_per_atom": -0.022, "band_gap_eV": 0.0, "magnetic_order": "none"}, "structure": {"cell": {"a": 6.496}, "sites": [["Os", "4a", 0, 0, 0], ["Te", "8c", 0.3722, 0.3722, 0.3722]], "relaxed_in": "revPBE", "starting_structure": "a measured one from the Crystallography Open Database", "before_relaxation": {"space_group": "Pa-3", "cell": {"a": 6.397}, "sites": [["Os", "4a", 0, 0, 0], ["Te", "8c", 0.3729, 0.3729, 0.3729]]}}, "measured": ["Measured at an unlisted temperature: a = 6.397 Å (Stingl et al., Zeitschrift für Kristallographie 202, 163, 1992; COD 8104490). The relaxed volume is 4.7% larger. In the measured cell, the relaxed fractional coordinates put every atom within 0.01 Å of its measured place."], "notes_on_the_results": {"notes": ["Relaxed OsTe₂: space group Pa-3, 12 atoms in the primitive cell, 22.85 Å³ per atom, 10.79 g/cm³", "Neighbours: Os has 6 Te at 2.69 Å [OsTe₆ octahedron, angles 85 to 95°]. Te has 3 Os at 2.69 Å and 1 Te at 2.88 Å.", "Formation energy: −0.022 eV per atom, from hcp Os (space group P6_3/mmc) and trigonal Te (space group P3_121).", "Magnetism: no moments. No lower state came from starting with parallel spins.", "Band gap (revPBE): none, as the valence and conduction bands overlap, by at least 0.13 eV. The density of states at the Fermi level, averaged over about 0.1 eV, is 0.04 per eV per atom."]}, "run_times": {"this_calculation": ["revPBE single point, 5 runs (12 atoms): from 7 s (128 k-points, light settings) to 10 s (128 k-points, spin-polarised, light settings) on 4 vCPUs (AMD EPYC), summing to 45 s.", "revPBE relaxation (12 atoms, 128 k-points, 5 steps): 11 s on 4 vCPUs (AMD EPYC).", "revPBE single point with band energies, 2 runs (12 atoms, 250 k-points): 8 s (bands at 9 k-points) and 17 s (bands at 58 k-points) on 4 vCPUs (AMD EPYC).", "revPBE single point with band energies (12 atoms, 250 k-points, bands at 163 k-points): 12 s on 16 vCPUs (AMD EPYC).", "Together these used 8.6 vCPU-minutes."]}}